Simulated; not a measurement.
{"step": "H2O* + Cl* → HCl* + OH*", "face": "Mo(110)", "about": "Part of a network of reactions for the thermal atomic layer deposition of Mo on itself. The slab was cut from the crystal at rev-vdW-DF2's lattice (a = 3.149 Å), and is 6.7 Å thick, with its lowest 50% of atoms held. In rev-vdW-DF2's tests of this slab with Cl, CO and an adatom, a finer k-mesh than the energies' moved an energy of adsorption by up to 0.03 eV (1.5%), a wider cell (where the site was the same) by 0.02 eV (0.8%), and more held layers by 0.02 eV (0.9%), where the percentages are of those energies' mean size. ", "method": "Plane-wave PAW DFT in our DFT code. rev-vdW-DF2 made the structures and vibrations, from starts that learned potentials proposed, and r²SCAN+rVV10, optB88-vdW and RPBE are single points on those structures. optB88-vdW is close kin to rev-vdW-DF2, so their agreement shows little, and RPBE has no dispersion, so it binds large fragments too weakly. A star marks what is adsorbed. Each fragment is alone in its cell on a clean face, where a film that grows is crowded and rough. Energies are electronic, with no zero-point energy unless they say so. The slab is Mo64, with its lowest 32 atoms held, in a cell of 1.12 nm² by 22.5 Å, with a dipole correction. Its k-mesh is 2×2 shifted for structures and 3×3 for energies, which are extrapolated from a Gaussian smearing of 0.2 eV. Each energy had a search for lower electronic states. rev-vdW-DF2's also tested for a magnet, and the other methods have spin only where it found one. Wavenumbers are with the slab held still, so by the reduced mass the stretch of a bond to one of its atoms is too low, by up to about half where that atom is much the lighter. Reactants and products are each at their lowest found, and apart, from runs that aren't among those timed here. Atoms count as bonded within 1.22 times the sum of their covalent radii plus 0.1 Å, and hollows of different stacking aren't told apart.", "search": "The learned potential PET-MAD began 36 scans and 80 guesses with the bonds half made, and refined the lowest, which it also tried at 24 other places. Another learned potential climbed from 32 copies of the lowest tops. DFT tried 1 of the lowest paths, and a lower one may exist. Moves between sites and conformers are taken to be faster than the step. One calculator jumped between all these structures, which is the likely cause of any warning on its trajectory's energy.", "known_errors": ["Against 15 barriers of small molecules on Ru, Rh, Ir and NiAl, derived from measurements (three are those of functionals that match molecular beams, one of them RPBE), the mean absolute error was 0.41 eV (46% of the mean size) in rev-vdW-DF2, 0.50 (55%) in r²SCAN+rVV10, 0.35 (39%) in optB88-vdW and 0.16 (18%) in RPBE. On average rev-vdW-DF2 put the 7 from the gas 0.56 eV (77%) too low, the 5 splittings on the surface 0.29 eV (31%) too low and the 3 recombinations 0.28 eV (22%) too high. In rev-vdW-DF2, 29 differences between them of over 0.2 eV (0.87 on average) were 58% off, and 86% had the right sign. So rev-vdW-DF2 missed our pass mark (0.2 eV and 25%, with differences under 50% off and 85% right in sign). RPBE met it. Trends between faces are barely tested. No measured case had a halogen, a precursor or a large ligand, or was on Mo or a silicide.", "A random 162 steps were searched again on PET-MAD alone, about three times as hard and from another seed. In rev-vdW-DF2 its top was over 0.1 eV lower (about 14% of a typical barrier) in 24, and that much higher in 11. Only 10 of the lower ones were converged saddles that lead to the products, and those were at most 0.5 eV lower.", "As a test of the program alone, VASP made r²SCAN+rVV10 single points on the same structures for 1099 steps of smaller fragments without spin. Its barriers differed from our DFT code's by a mean 0.004 eV (0.6% of their mean size), and by at most 0.03."], "outcome": "The top is a saddle that was converged on DFT's forces, with a negative curvature along its mode. DFT relaxations from its two sides gave the structures before and after it. Those could stop at 0.05 eV/Å, so either may be a shelf and no true minimum. The saddle's mode hardly changes the reacting O–H or H–Cl distance, so it's mainly another motion, such as a turn, a slide or an approach to the slab.", "top_above_the_reactants_eV": {"r²SCAN+rVV10": 1.43, "optB88-vdW": 1.29, "RPBE": 1.35}, "reaction_energy_eV": {"rev-vdW-DF2": 1.05, "r²SCAN+rVV10": 1.1, "optB88-vdW": 1.01, "RPBE": 1.1, "range": "0.09 eV, 8% of their mean size (0.09 eV without RPBE)", "signs": "agree"}, "rates": {"about": "By transition-state theory, at kT/h over the highest in free energy of the top and the two sides, with no tunnelling, diffusion or count of equivalent paths. Where two fragments meet, a constant is per site, and is to be multiplied by both coverages. The adsorbate's atoms vibrate harmonically on a rigid slab, with imaginary modes and those under 50 cm⁻¹ raised to that, which understates the entropy of what is loosely bound.", "°C": [200, 300, 400], "forward": {"rev-vdW-DF2_zero_point_change_to_the_top_eV": -0.1, "rev-vdW-DF2_prefactor_over_the_top_at_300_°C_per_s": "2.6e+12", "log10_rate_constant_per_s": {"rev-vdW-DF2": [-0.6, 1.6, 3.3], "r²SCAN+rVV10": [-1.7, 0.7, 2.5], "optB88-vdW": [-0.3, 2.0, 3.5], "RPBE": [-0.9, 1.5, 3.1], "range": [1.4, 1.3, 1.0], "range_without_RPBE": [1.4, 1.3, 1.0]}}, "backward": {"rev-vdW-DF2_zero_point_change_to_the_top_eV": 0.0, "rev-vdW-DF2_prefactor_over_the_top_at_300_°C_per_s": "1.2e+12", "log10_rate_constant_per_s": {"rev-vdW-DF2": [9.1, 9.6, 10.0], "r²SCAN+rVV10": [8.6, 9.2, 9.6], "optB88-vdW": [9.1, 9.6, 10.0], "RPBE": [9.4, 9.8, 10.2], "range": [0.8, 0.6, 0.6], "range_without_RPBE": [0.5, 0.4, 0.4]}}}, "in_rev-vdW-DF2": {"apart": {"H2O*": "O to 1 Mo", "Cl*": "Cl to 3 Mo", "HCl*": "Cl to 1 Mo", "OH*": "O to 3 Mo"}, "along_the_path": {"before": {"eV_against_the_top_on_the_structures_mesh": -1.31, "parting_O1–H3_Å": 0.98, "forming_H3–Cl4_Å": 3.32, "bonded": "O to 2 Mo; Cl to 3 Mo"}, "top": {"eV_against_the_top_on_the_structures_mesh": 0.0, "parting_O1–H3_Å": 2.77, "forming_H3–Cl4_Å": 1.32, "bonded": "O to 2 Mo; Cl to 1 Mo"}, "after": {"eV_against_the_top_on_the_structures_mesh": -0.02, "parting_O1–H3_Å": 2.92, "bonded": "O to 2 Mo; Cl to 2 Mo"}}, "at_the_top": {"bonds_to_the_slab_Å": {"O1–Mo(s)": [2.16, 2.16], "Cl4–Mo(s)": [2.7]}, "own_bonds_Å": {"O1–H2": 0.98, "H3–Cl4": 1.32}, "bader_charge_e": -0.67, "bader_charges_e": {"O1": -1.18, "H2": 0.54, "H3": 0.3, "Cl4": -0.32}, "work_function_eV": {"clean": 4.84, "with_it": 4.29}, "d_band_centre_of_the_bonded_atoms_when_clean_eV": -0.21, "largest_move_of_a_slab_atom_Å": 0.11, "wavenumbers_cm-1": "45i 47 105 115 248 305 386 410 586 684 2543 3548", "structure_Å": "O1 0.00 0.00 1.71; H2 -0.77 -0.26 2.25; H3 0.36 2.50 2.86; Cl4 0.28 3.77 2.55; Mo(s) 0.46 -1.35 0.08; Mo(s) -0.60 1.21 0.03; Mo(s) 1.31 3.78 0.05"}}, "run_times": ["a search for a fragment's poses with the learned potential PET-MAD (67 atoms): 46 s on 16 vCPUs (AMD EPYC).", "a search for a step's saddles with the learned potential PET-MAD (68 atoms): 847 s on 16 vCPUs (AMD EPYC).", "rev-vdW-DF2 search for a saddle and its ends in our DFT code, with the learned potential PET-MAD choosing the steps, 2 runs (68 atoms): 402 to 523 s each on 16 vCPUs (AMD EPYC).", "rev-vdW-DF2 relaxation of a slab in our DFT code (64 atoms): 29 s on 16 vCPUs (AMD EPYC).", "rev-vdW-DF2 single point on a slab in our DFT code, with a search for lower electronic states, 3 runs (64 to 68 atoms): 19 to 242 s each on 16 vCPUs (AMD EPYC).", "r²SCAN+rVV10 single point on a slab in our DFT code, with a search for lower electronic states, 2 runs (64 to 68 atoms): 123 to 139 s each on 16 vCPUs (AMD EPYC).", "optB88-vdW single point on a slab in our DFT code, with a search for lower electronic states, 2 runs (64 to 68 atoms): 37 to 43 s each on 16 vCPUs (AMD EPYC).", "RPBE single point on a slab in our DFT code, with a search for lower electronic states, 2 runs (64 to 68 atoms): 32 to 41 s each on 16 vCPUs (AMD EPYC).", "searches for saddles and their ends with a learned potential, and not DFT (68 atoms): 30 s on one shared H100.", "rev-vdW-DF2 force constants of an adsorbate by finite differences in our DFT code (68 atoms): 259 s on 16 vCPUs (AMD EPYC)."]}